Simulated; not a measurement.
{"formula": "Zr2Au4Zn3", "space_group": "C2/m", "property": "electric field gradients and quadrupole couplings", "method": {"name": "r²SCAN", "program": "dft", "known_error": "These runs use's own PAW data, which differ from the ground state's."}, "notes": ["The gradients are for atoms at rest. Vzz is the tensor's principal value of largest size. A coupling is the size of eQVzz/h, for the isotope's tabulated quadrupole moment Q (Stone, IAEA, INDC(NDS)-0833, 2021). A site's number counts its element's sites in the structure's order.", "Spin–orbit coupling is left out, which can move the gradients at and beside Au. In our tests it moved some heavy elements' by next to nothing, and Bi's in Bi₂Se₃ by over half."], "caution": "Some of these results are doubtful; see the notes after them.", "values": {"sites": {"Zr": {"Vzz_1e21_V_per_m2": 4.08, "asymmetry": 0.73, "isotope": "91Zr", "quadrupole_coupling_size_MHz": 17.4, "highest_NQR_line_MHz": 4.8}, "Au1": {"Vzz_1e21_V_per_m2": -15.1, "asymmetry": 0.09, "Vzz_axis": "along a", "isotope": "197Au", "quadrupole_coupling_size_MHz": 199, "highest_NQR_line_MHz": 99.7}, "Au2": {"Vzz_1e21_V_per_m2": 5.99, "asymmetry": 0.44, "Vzz_axis": "towards a neighbouring Zr", "isotope": "197Au", "quadrupole_coupling_size_MHz": 79.2, "highest_NQR_line_MHz": 40.9}, "Zn1": {"Vzz_1e21_V_per_m2": 3.33, "asymmetry": 0.67, "isotope": "67Zn", "quadrupole_coupling_size_MHz": 9.82, "highest_NQR_line_MHz": 2.74}, "Zn2": {"Vzz_1e21_V_per_m2": -4.65, "asymmetry": 0.52, "isotope": "67Zn", "quadrupole_coupling_size_MHz": 13.7, "highest_NQR_line_MHz": 3.93}}}, "structure": {"cell": {"a": 8.248, "b": 4.524, "c": 8.578, "beta": 99.53}, "sites": [["Zr", "4i", 0.302, 0, 0.7558], ["Au", "4i", 0.0573, 0, 0.3565], ["Au", "4i", 0.347, 0, 0.0856], ["Zn", "2a", 0, 0, 0], ["Zn", "4i", 0.3775, 0, 0.4023]], "relaxed_in": "r²SCAN", "starting_structure": "a calculated one from the Alexandria database"}, "ground_state": {"method": "r²SCAN", "program": "dft", "energy_above_hull_meV_per_atom": 57, "magnetic_order": "none"}, "notes_on_the_results": {"notes": ["By Löwdin's projections in the DFT code, Au1's d orbitals hold 9.62 electrons, and dxy + dx²−y² − (dxz + dyz)/2 − dz² is +0.02, with z along the axis of Vzz; Au2's d orbitals hold 9.65 electrons, and dxy + dx²−y² − (dxz + dyz)/2 − dz² is +0.05, with z along the axis of Vzz. These counts move charge from anions to cations, so they compare only between sites with like neighbours, and to about 0.03 electron. A positive imbalance makes Vzz more positive, but uneven p orbitals, which aren't counted, often outweigh it.", "The gradient at Au1 and Au2 is less sure than the known error says. Those of linear gold(I) were 11 to 38% too small, and those of square-planar gold(III) up to 1.9 mm/s off, most of all where the measured one is near zero.", "At Zr, Zn1 and Zn2, a coarser mesh of k-points may change the gradient by up to a quarter, or by 0.04 × 10²¹ V/m² where it is small."]}, "run_times": {"this_property": ["r²SCAN single point with electric field gradients (9 atoms, 2,592 k-points): 72 s on 16 vCPUs (Intel Xeon).", "r²SCAN single point with electric field gradients on a coarser k-mesh as a check (9 atoms, 1,176 k-points): 2.0 min on 4 vCPUs (Intel Xeon).", "r²SCAN single point (9 atoms, 576 k-points): 17 s on 16 vCPUs (AMD EPYC).", "Together these used 32 vCPU-minutes."]}}